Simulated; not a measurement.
{"formula": "Zn4Se3S", "space_group": "P-43m", "property": "core-level binding energy in X-ray photoemission", "of": {"line": "Zn 2p3/2"}, "method": {"name": "HSE06 without the valence electrons' spin–orbit coupling, with a core electron taken out of one atom in a supercell of 32 atoms, and the valence electrons relaxed (ΔSCF)", "program": "dft", "known_error": "In our tests without moments, this calculation in HSE06 put 15 measured lines of elements past Ti too low by 0.4 to 2.8 eV, so only differences between one element's crystals should be set against measurements."}, "notes": ["The hole leaves the supercell charged. The DFT code adds 0.38 eV for its periodic images, with the electrons' permittivity of 6.2 that it gives in r²SCAN.", "Counted from the valence band's top, an energy tells as much of that top as of the atom's charge, and a spectrum that is counted from the Fermi level would lie higher.", "The energies are the calculation's own, with no measured line to set their scale. In the supercell, the DFT code's search for a lower state of the electrons was off. Satellites, vibrations and surfaces are left out.", "The remaining notes are on the crystal's structure and ground state.", "The gap in r²SCAN is typically 20 to 30% too narrow, by our tests."], "structure": {"cell": {"a": 5.597}, "sites": [["Zn", "4e", 0.2436, 0.2436, 0.2436], ["Se", "3c", 0, 0.5, 0.5], ["S", "1a", 0, 0, 0]], "relaxed_in": "r²SCAN", "starting_structure": "an ordered model of a disordered alloy, made by putting other elements into a structure from the Materials Project or the Crystallography Open Database and relaxing it with the learned potential PET-OMat"}, "values": {"binding_energy_from_the_valence_band_top_eV": 1018.19, "counted_from": "the valence band's top"}, "ground_state": {"method": "r²SCAN", "program": "dft", "energy_above_hull_meV_per_atom": 7, "magnetic_order": "none"}, "notes_on_the_results": {"notes": ["The same calculation in plain r²SCAN gives 1023.85 eV. Part of that difference is the core's own, and alike in all of the element's crystals."]}, "run_times": {"this_property": ["HSE06 single point (8 atoms, 32 k-points): 9 s on 16 vCPUs (AMD EPYC).", "r²SCAN DFPT permittivity and Born charges with their ground state (8 atoms, 108 k-points, 108-point k-mesh for the density and further k-points of its own for the field's response): 41 s on 4 vCPUs (AMD EPYC).", "pydefect, image-charge correction: 2 s on 4 vCPUs (Intel Xeon).", "HSE06 ΔSCF core-level binding energy from a ground state and a spin-polarised core-hole run (32 atoms, 2×2×2 k-mesh): 7.2 min on 16 vCPUs (AMD EPYC).", "r²SCAN single point (8 atoms, 32 k-points): 5 s on 4 vCPUs (AMD EPYC).", "r²SCAN ΔSCF core-level binding energy from a ground state and a spin-polarised core-hole run (32 atoms, 2×2×2 k-mesh): 23 s on 16 vCPUs (AMD EPYC).", "Together these used 2.1 vCPU-hours."]}}